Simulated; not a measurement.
{"formula": "Zr15VO32", "space_group": "P1", "property": "surface energy and band edges", "of": {"face": "(0 3 -2)", "terminations": ["V, with Zr3O4 at 0.11 Å beneath it as cut", "Zr8O16, with Zr4O12 at 1.46 Å beneath it as cut"]}, "method": {"name": "r²SCAN+U (U = 1 eV on V) on a slab", "program": "dft"}, "notes": ["The cut breaks 16.4 Zr–O (2.01 to 2.39 Å) and 1.1 V–O (1.75 to 1.90 Å) bonds per nm², for the two new faces together.", "The slab's two sides differ, so its energy and stress are their means, and any pair of numbers is in the order of the terminations.", "With a U, the d or f electrons at a face may have several states, and no other was sought.", "The slab is bare and stoichiometric. A learned potential (PET-OMat) chose its cut.", "The remaining notes are on the crystal's structure and ground state.", "r²SCAN+U can choose the wrong magnetic order, or give one to a crystal that really has none.", "A U can give moments to a compound with one d electron that really has none, as it does the metal SrVO₃, and VO₂, whose ions really pair."], "caution": "Some of these results are doubtful; see the notes after them.", "structure": {"cell": {"a": 5.176, "b": 10.287, "c": 10.709, "alpha": 98.96, "beta": 90.37, "gamma": 90.63}, "sites": [["Zr", "1a", 0, 0, 0], ["Zr", "1a", 0.0085, 0.0003, 0.5019], ["Zr", "1a", -0.002, 0.5074, 0.0067], ["Zr", "1a", 0.4194, 0.997, 0.7527], ["Zr", "1a", 0.4226, 0.5014, 0.254], ["Zr", "1a", 0.4222, 0.0012, 0.2502], ["Zr", "1a", 0.4922, 0.7256, 0.0388], ["Zr", "1a", 0.5141, 0.223, 0.5391], ["Zr", "1a", 0.5067, 0.7232, 0.5465], ["Zr", "1a", 0.5066, 0.2296, 0.0397], ["Zr", "1a", 0.914, 0.7165, 0.7937], ["Zr", "1a", 0.9181, 0.7271, 0.2932], ["Zr", "1a", 0.9265, 0.225, 0.7896], ["Zr", "1a", 0.9265, 0.2259, 0.2897], ["Zr", "1a", 1.0089, 0.5026, 0.5065], ["V", "1a", 0.4219, 0.4804, 0.7384], ["O", "1a", 0.1376, 0.8944, 0.8248], ["O", "1a", 0.1421, 0.8961, 0.3256], ["O", "1a", 0.1501, 0.3947, 0.3271], ["O", "1a", 0.1781, 0.4075, 0.8179], ["O", "1a", 0.2149, 0.14, 0.6591], ["O", "1a", 0.2068, 0.6373, 0.1666], ["O", "1a", 0.2091, 0.1404, 0.1577], ["O", "1a", 0.22, 0.6283, 0.6684], ["O", "1a", 0.1743, 0.6532, 0.9271], ["O", "1a", 0.2181, 0.1406, 0.9074], ["O", "1a", 0.2177, 0.6392, 0.4149], ["O", "1a", 0.2247, 0.1386, 0.4082], ["O", "1a", 0.2849, 0.3978, 0.0721], ["O", "1a", 0.284, 0.8942, 0.5755], ["O", "1a", 0.2768, 0.897, 0.0758], ["O", "1a", 0.304, 0.3962, 0.5751], ["O", "1a", 0.6594, 0.3396, 0.7161], ["O", "1a", 0.6399, 0.8323, 0.2186], ["O", "1a", 0.6502, 0.3342, 0.2162], ["O", "1a", 0.6449, 0.8319, 0.7193], ["O", "1a", 0.6702, 0.5839, 0.879], ["O", "1a", 0.7074, 0.0919, 0.882], ["O", "1a", 0.7087, 0.5877, 0.3862], ["O", "1a", 0.712, 0.0883, 0.3835], ["O", "1a", 0.7261, 0.092, 0.6354], ["O", "1a", 0.7248, 0.5863, 0.6343], ["O", "1a", 0.7179, 0.0906, 0.1324], ["O", "1a", 0.7175, 0.5912, 0.1341], ["O", "1a", 0.7821, 0.8321, 0.4701], ["O", "1a", 0.7671, 0.8337, 0.9665], ["O", "1a", 0.7946, 0.3299, 0.4688], ["O", "1a", 0.7941, 0.3325, 0.9624]], "relaxed_in": "r²SCAN+U (U = 1 eV on V)", "starting_structure": "a calculated one from the Materials Project", "slab": {"atoms": 288, "thickness_A": 18.5, "surface_cell": {"a": 5.18, "b": 35.35, "gamma": 89.3}}}, "values": {"mean_surface_energy_J_per_m2": null, "ionisation_energy_eV": null, "electron_affinity_eV": null}, "ground_state": {"method": "r²SCAN+U", "program": "dft", "energy_above_hull_meV_per_atom": 17, "magnetic_order": "ferromagnetic", "kind_of_order_is_decided_in_this_method": false}, "notes_on_the_results": {"notes": ["As cut, the slab has an electric field inside, from a polar cut or from charge that passes between its sides, and it wasn't relaxed. Another termination of this face needn't have one. Such a field tilts a slab's levels, and makes its energy depend on its thickness. So its figures are unreliable, and none is given as a value.", "The remaining notes are on the crystal's structure and ground state.", "The magnetic order is undecided, since the lowest states are too close to rank with confidence."], "on_the_method": {"known_error": "None applies, since it gives no value."}}, "run_times": {"this_property": ["The learned potential PET-OMat, first guess at the structure, which DFT may not use (48 atoms): 23 s on 4 vCPUs (AMD EPYC).", "The learned potential PET-OMat, screening and relaxations of candidate slabs, 12 runs: from 8 s (at most 96 atoms) to 13 min (at most 200 atoms, 15 faces) on 16 vCPUs, summing to 43 min.", "r²SCAN+U single point, 14 runs (spin-polarised): from 36 s (48 atoms, 28 k-points) to 43 min (288 atoms, 4 k-points, cell with vacuum) on 16 vCPUs, summing to 3.0 h.", "r²SCAN+U single point, 5 runs (spin-polarised): from 5.2 min (48 atoms, 432 k-points) to 2.1 h (288 atoms, 22 k-points, cell with vacuum) on 32 vCPUs, summing to 4.0 h.", "r²SCAN+U single point, unfinished (288 atoms, 16 k-points, spin-polarised, cell with vacuum): 32 min on 32 vCPUs (AMD EPYC).", "r²SCAN+U single point with band energies (48 atoms, 12 k-points, bands at 1 k-point, spin-polarised): 18 s on 16 vCPUs (AMD EPYC).", "HSE06 single point with band energies (48 atoms, 12 k-points, bands at 3 k-points, spin-polarised): 4.2 min on 32 vCPUs (Intel Xeon).", "Together these used 205 vCPU-hours.", "These runs were for 8 cuts of its faces together."]}}